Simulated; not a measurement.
{"formula": "Bi10Te3", "space_group": "R-3m", "property": "plasma frequency and Fermi velocity", "method": {"name": "r²SCAN+rVV10", "program": "The DFT code and BoltzTraP2 26.3.1", "known_error": "In our tests on 28 metals, its plasma frequencies missed the measured ones by 13% in the median and were mostly too high, most of all in the magnets Fe and FeSn, at 1.7 and 2.6 times the measured."}, "notes": ["BoltzTraP2 interpolated the bands from 9292 irreducible k-points. The sums over the Fermi surface are at 300 K, without spin–orbit coupling. The plasma frequency is Drude's, unscreened. All electrons are taken to have one mean free path λ, which isn't calculated. Correlations that make electrons heavier are left out."], "caution": "Some of these results are doubtful; see the notes after them.", "values": {"plasma_frequency_eV": 1.19, "rms_fermi_velocity_1e5_m_per_s": 5.64, "resistivity_times_mean_free_path_1e-16_ohm_m2": 208, "lowest_plasma_frequency_eV": 0.77, "highest_plasma_frequency_eV": 1.36, "resistivity_times_mean_free_path_along_best_axis_1e-16_ohm_m2": 164, "resistivity_times_mean_free_path_along_worst_axis_1e-16_ohm_m2": 446}, "structure": {"cell": {"a": 4.479, "c": 79.281}, "sites": [["Bi", "6c", 0, 0, 0.0784], ["Bi", "6c", 0, 0, 0.151], ["Bi", "6c", 0, 0, 0.2344], ["Bi", "6c", 0, 0, 0.3083], ["Bi", "6c", 0, 0, 0.4638], ["Te", "3a", 0, 0, 0], ["Te", "6c", 0, 0, 0.3795]], "relaxed_in": "r²SCAN+rVV10", "starting_structure": "a calculated one, made by putting other elements into a structure from the Materials Project or the Crystallography Open Database and relaxing it with the learned potential PET-OMat"}, "ground_state": {"method": "r²SCAN+rVV10", "program": "dft", "energy_above_hull_meV_per_atom": 6, "magnetic_order": "none"}, "notes_on_the_results": {"notes": ["The plasma frequency is 1.36 eV in the ab plane and 0.77 along c, with a root mean square of 1.19.", "The resistivity times λ is 164 × 10⁻¹⁶ Ω m² in the ab plane and 446 along c, with a harmonic mean of 208.", "These figures aren't quite converged: between the two densest k-meshes that were used, the lowest, the middle and the highest plasma frequency differ by 0.02, 0.05 and 0.05 eV, and their root mean square by 4%.", "In this method it has few carriers, whose number rests on a slight overlap of the bands, so these figures are only rough.", "The remaining notes are on the crystal's structure and ground state.", "The ground state's bands, in r²SCAN+rVV10, touch or overlap only slightly, and that functional can close a real gap."]}, "run_times": {"this_property": ["r²SCAN+rVV10 single point with band energies, 19 runs (13 atoms, 49 k-points): from 8 s (bands at 30 k-points) to 2.4 min (bands at 1,549 k-points) on 16 vCPUs (AMD EPYC), summing to 20 min.", "BoltzTraP2, band interpolation and Boltzmann transport, 6 runs (13 atoms, 6 bands): from 2 s (30 irreducible k-points) to 47 s (2,893 irreducible k-points) on 4 vCPUs (AMD EPYC), summing to 61 s.", "BoltzTraP2, band interpolation and Boltzmann transport (13 atoms, 6 bands, 9,292 irreducible k-points): 7.0 min on 32 vCPUs (Intel Xeon).", "Together these used 9.1 vCPU-hours."]}}